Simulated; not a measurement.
{"formula": "WMo2PtN", "space_group": "P4/mmm", "property": "orbital make-up of the electronic states", "method": {"name": "r²SCAN, with Löwdin's projections of the states", "program": "our DFT code", "known_error": "In our tests on 61 crystals, our DFT code and VASP agreed within 0.05 eV on a centre and 1 point on a share nine times in ten, but another choice of orbitals often changes a share by 10 to 60% of itself, and typically moves a centre by 0.1 eV, or by 0.3 for an early metal's d and 0.7 for a metal's p."}, "notes": ["Our DFT code projects the states on free atoms' orbitals, made orthogonal by Löwdin's method, and our own script averages over energy, so counts and shares are approximate.", "A shell's centre is the mean energy of the middle 80% of its filled states, over all its element's atoms, and its marks are the means around their 10% and 90% points. Its count includes its share of the bonds, so a formally empty shell has one too.", "What a shell has below the lowest energy that is counted, as in the 2s bands of N, O and F, is left out, so its count can be short.", "Energies are from the Fermi level, and states are counted down to −12 eV. A shell may have gaps between its marks, so its centre is a mean and needn't be a level. Weight in a distant band can pull a mark far out, and the centre too.", "Densities of states are of both spins, and are converged to about 5%, except beside narrow peaks and in dips. Those at the Fermi level are averaged over about 0.1 eV, so beside a steep edge they take in its tail.", "The rest of the states lies in shells that aren't named, such as most elements' outer s, or in no orbital, as between the atoms. Most metals' empty p shells aren't projected on, so their neighbours' counts and shares take in part of that weight.", "These states are calculated without spin–orbit coupling, which would split Pt 5d and W 5d."], "values": {"filled_shells": {"W 5d": {"electrons_per_atom": 4.7, "centre_eV": -3.19, "lower_mark_eV": -7.1, "upper_mark_eV": -0.6}, "Mo 4d": {"electrons_per_atom": 5.0, "centre_eV": -2.94, "lower_mark_eV": -6.9, "upper_mark_eV": -0.5}, "Pt 5d": {"electrons_per_atom": 8.8, "centre_eV": -3.96, "lower_mark_eV": -5.3, "upper_mark_eV": -1.6}, "N 2p": {"electrons_per_atom": 4.0, "centre_eV": -7.17, "lower_mark_eV": -9.0, "upper_mark_eV": -3.9}}, "states_at_the_fermi_level_per_eV_per_atom": 0.67, "mean_states_per_eV_per_atom_in_ranges_from_the_fermi_level": {"−1.5 to 0 eV": 0.72, "−0.3 to 0 eV": 0.79, "0 to 0.3 eV": 0.68, "0 to 1.5 eV": 0.62}, "shares_at_the_fermi_level_percent": {"Mo 4d": 58, "W 5d": 21, "Pt 5d": 10, "N 2p": 4, "the rest": 6}, "states_at_the_fermi_level_per_eV_per_atom_of_its_element": {"W 5d": 0.72, "Mo 4d": 0.97, "Pt 5d": 0.35, "N 2p": 0.12}}, "structure": {"cell": {"a": 4.086, "c": 4.075}, "sites": [["W", "1a", 0, 0, 0], ["Mo", "2e", 0, 0.5, 0.5], ["Pt", "1c", 0.5, 0.5, 0], ["N", "1b", 0, 0, 0.5]], "relaxed_in": "r²SCAN", "starting_structure": "a calculated one from the Alexandria database"}, "ground_state": {"method": "r²SCAN", "program": "our DFT code", "energy_above_hull_meV_per_atom": 126, "magnetic_order": "none"}, "notes_on_the_results": {"notes": ["Within 1.5 eV of the Fermi level the density of states, per eV and atom and averaged over about 0.1 eV, is highest (0.88) at −0.65 eV. Within 1.5 eV of the Fermi level it is lowest (0.46) at +1.00 eV."]}, "run_times": {"this_property": ["Our DFT code, r²SCAN single point with density of states (5 atoms, 9×9×9 k-mesh, 16×16×16 k-mesh for the density of states): 26 s on 4 vCPUs (AMD EPYC)."]}}